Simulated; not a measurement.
{"formula": "Ba2LaSbO6", "space_group": "Fm-3m", "property": "orbital make-up of the electronic states", "method": {"name": "r²SCAN, with Löwdin's projections of the states", "program": "our DFT code", "known_error": "In our tests on 61 crystals, our DFT code and VASP agreed within 0.05 eV on a centre and 1 point on a share nine times in ten, but another choice of orbitals often changes a share by 10 to 60% of itself, and typically moves a centre by 0.1 eV, or by 0.3 for an early metal's d and 0.7 for a metal's p."}, "notes": ["Our DFT code projects the states on free atoms' orbitals, made orthogonal by Löwdin's method, and our own script averages over energy, so counts and shares are approximate.", "A shell's centre is the mean energy of the middle 80% of its filled states, over all its element's atoms, and its marks are the means around their 10% and 90% points. Its count includes its share of the bonds, so a formally empty shell has one too.", "What a shell has below the lowest energy that is counted, as in the 2s bands of N, O and F, is left out, so its count can be short.", "Energies are from the valence-band top, and states are counted down to −12 eV, or −17 for Ba 5p and Sb 5s. A shell may have gaps between its marks, so its centre is a mean and needn't be a level. Weight in a distant band can pull a mark far out, and the centre too.", "The shares of the highest filled and the lowest empty state are means over any states that are degenerate with them. Those within 0.3 eV can differ, since a flatter band nearby can outweigh that state.", "The rest of the states lies in shells that aren't named, such as most elements' outer s, or in no orbital, as between the atoms. Most metals' empty p shells aren't projected on, so their neighbours' counts and shares take in part of that weight.", "The empty d shell of Ba is projected on for the shares, and not for the counts.", "The d shells of Ba and La are wide enough to take in part of the neighbours' states, so their weight in the filled states can be too high.", "The f shell of La is empty in the free atom, so its count is mixed in from other states, and its weight in the filled states depends much on the projection.", "These states are calculated without spin–orbit coupling, which would split Ba 5p and Sb 5p.", "The remaining notes are on the crystal's structure and ground state.", "The gap in r²SCAN is typically 20 to 30% too narrow, by our tests."], "caution": "The crystal's structure or ground state is in some doubt; see the notes after the results.", "values": {"filled_shells": {"Ba 5p": {"electrons_per_atom": 5.9, "centre_eV": -11.11, "lower_mark_eV": -11.3, "upper_mark_eV": -11.0}, "La 5d": {"electrons_per_atom": 1.4, "centre_eV": -2.31, "lower_mark_eV": -6.7, "upper_mark_eV": -1.0}, "La 4f": {"electrons_per_atom": 0.3, "centre_eV": -1.27, "lower_mark_eV": -3.7, "upper_mark_eV": -0.5}, "Sb 5s": {"electrons_per_atom": 0.7, "centre_eV": -6.79, "lower_mark_eV": -9.6, "upper_mark_eV": -6.4}, "Sb 5p": {"electrons_per_atom": 1.1, "centre_eV": -3.68, "lower_mark_eV": -4.1, "upper_mark_eV": -2.9}, "O 2p": {"electrons_per_atom": 5.1, "centre_eV": -1.51, "lower_mark_eV": -3.9, "upper_mark_eV": -0.3}}, "shares_within_0.3_eV_of_the_valence_band_top_percent": {"O 2p": 95, "Ba 5d": 2, "the rest": 2}, "shares_within_0.3_eV_of_the_conduction_band_bottom_percent": {"Ba 5d": 59, "O 2p": 8, "Sb 5s": 8, "La 5d": 3, "La 4f": 1, "the rest": 20}, "shares_of_the_highest_filled_state_percent": {"O 2p": 99, "the rest": 1}, "shares_of_the_lowest_empty_state_percent": {"Ba 5d": 93, "O 2p": 1, "La 5d": 1, "the rest": 5}}, "structure": {"cell": {"a": 8.667}, "sites": [["Ba", "8c", 0.25, 0.25, 0.25], ["La", "4a", 0, 0, 0], ["Sb", "4b", 0.5, 0.5, 0.5], ["O", "24e", 0.2705, 0, 0]], "relaxed_in": "r²SCAN", "starting_structure": "a calculated one from the Open Quantum Materials Database"}, "ground_state": {"method": "r²SCAN", "program": "our DFT code", "energy_above_hull_meV_per_atom": 9, "magnetic_order": "none"}, "notes_on_the_results": {"notes": ["The highest energy at which Ba 5p holds most of the states is −10.95 eV, and the next band begins 3.65 eV above that.", "The remaining notes are on the crystal's structure and ground state.", "The crystal lies 9 meV per atom above another structure of this formula, one from the Materials Project in space group R-3."]}, "run_times": {"this_property": ["Our DFT code, r²SCAN single point with density of states, 2 runs (10 atoms, 5×5×5 k-mesh, 11×11×11 k-mesh for the density of states): 7 to 8 s each on 16 vCPUs (AMD EPYC).", "Of these, the runs added for the analysis of the shells (methods run: r²SCAN) used 1.9 vCPU-minutes.", "Of these, the runs added for the analysis of the band edges (methods run: r²SCAN) used 2.1 vCPU-minutes.", "A calculation may also rest on runs that weren't added for it."]}}